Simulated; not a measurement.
{"formula": "MnCo", "space_group": "Pm-3m", "property": "surface energy and work function", "of": {"face": "(1 0 0)", "terminations": ["Mn, with Co at 1.42 Å beneath it as cut", "Co, with Mn at 1.42 Å beneath it as cut"]}, "method": {"name": "r²SCAN on a slab", "program": "dft", "known_error": "In our r²SCAN tests on four faces of Fe and Ni, work functions were 0.25 to 1.0 eV too low, and Fe's mean surface energy matched measurement; other magnets' are untested."}, "notes": ["The slab was started in the crystal's magnetic order, and no other was tried at the face.", "The surface stress is rough: in our test on one face of a metal, it went from 0.8 to 1.9 N/m with the mesh and the thickness.", "The moments are sizes, for each element's outermost atoms, however deep those lie. Each is within a sphere whose radius is about 0.4 of its atom's shortest bond, so a change in that bond at the face changes the value by that alone.", "The cut breaks 49.6 Mn–Co (2.46 Å), 12.4 Co–Co (2.84 Å) and 12.4 Mn–Mn (2.84 Å) bonds per nm², for the two new faces together.", "The slab's two sides differ, so its energy and stress are their means, and any pair of numbers is in the order of the terminations.", "The slab is bare and stoichiometric. A learned potential (PET-OMat) chose its cut and starting positions, from which r²SCAN relaxed it, with its middle held. A reconstruction may have been missed, and no other thickness was tried.", "The remaining notes are on the crystal's structure and ground state.", "r²SCAN puts the magnetic metals Cr, Fe and Co too low in energy beside many of their compounds, so one that has been made can seem unstable, most of all where that element is among its competing phases.", "r²SCAN can give a metal moments that are too large, or that the real one lacks, and can choose the wrong order.", "r²SCAN's large moments on Mn made several metals' volumes over 5% too large in our tests."], "caution": "Some of these results are doubtful; see the notes after them.", "structure": {"cell": {"a": 2.841}, "sites": [["Mn", "1a", 0, 0, 0], ["Co", "1b", 0.5, 0.5, 0.5]], "relaxed_in": "r²SCAN", "starting_structure": "a calculated one from the Materials Project", "slab": {"atoms": 10, "thickness_A": 14.2, "surface_cell": {"a": 2.84, "b": 2.84, "gamma": 90.0}}}, "values": {"mean_surface_energy_J_per_m2": 2.32, "work_function_eV": [3.91, 4.15], "mean_tensile_surface_stress_averaged_over_directions_N_per_m": 1.6, "outer_atoms_move_out_from_slab_middle_A": [{"Mn": 0.02}, {"Co": 0.01}], "moment_within_spheres_of_topmost_atoms_μB": [{"Mn": 3.75, "Co": 1.29}, {"Mn": 3.23, "Co": 2.05}], "their_moment_within_spheres_in_the_crystal_μB": [{"Mn": 3.02, "Co": 1.15}, {"Mn": 3.02, "Co": 1.15}]}, "ground_state": {"method": "r²SCAN", "program": "dft", "energy_above_hull_meV_per_atom": 71, "magnetic_order": "ferromagnetic"}, "notes_on_the_results": {"notes": ["The final run leaves forces of up to 0.94 eV/Å, so the slab isn't fully relaxed.", "The final run lies 0.11 J/m² below the end of the relaxation, so it may be in another state of its spins or orbitals, in which the atoms weren't relaxed."]}, "run_times": {"this_property": ["The learned potential PET-OMat, first guess at the structure, which DFT may not use (2 atoms): 6 s on 4 vCPUs (AMD EPYC).", "The learned potential PET-OMat, screening and relaxations of candidate slabs, 3 runs (at most 96 atoms): from 19 s (1 face) to 37 s (7 faces) on 16 vCPUs (AMD EPYC), summing to 76 s.", "r²SCAN relaxation in a fixed cell (14 atoms, 117 k-points, spin-polarised, cell with vacuum, 6 steps): 84 s on 4 vCPUs (AMD EPYC 9R45).", "r²SCAN single point, 3 runs (spin-polarised): from 20 s (2 atoms, 9,200 k-points) to 2.2 min (14 atoms, 280 k-points, cell with vacuum) on 4 vCPUs (Intel Xeon), summing to 3.5 min.", "r²SCAN relaxation in a fixed cell, 3 runs (spin-polarised, cell with vacuum): from 17 s (10 atoms, 169 k-points, 5 steps) to 73 s (28 atoms, 54 k-points, 5 steps) on 16 vCPUs (AMD EPYC), summing to 2.0 min.", "r²SCAN single point, 3 runs (spin-polarised, cell with vacuum): from 27 s (14 atoms, 196 k-points) to 94 s (28 atoms, 112 k-points) on 16 vCPUs (AMD EPYC), summing to 2.5 min.", "r²SCAN single point, 2 runs (spin-polarised): 49 s (2 atoms, 7,840 k-points) and 2.0 min (4 atoms, 4,480 k-points) on 4 vCPUs (AMD EPYC).", "Together these used 2.1 vCPU-hours.", "These runs were for 4 cuts of its faces together."]}}